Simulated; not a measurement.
{"formula": "Ca2Si", "space_group": "Pnma", "property": "band gap under pressure", "method": {"name": "r²SCAN, from cells of slightly less and more volume with the shape and atoms relaxed, at 0 K", "program": "dft", "known_error": "In our tests of r²SCAN on nine mostly stiff crystals without moments, the gap's dE/d ln V was on average 1.0 eV from the measured one and its dE/dP 7 meV per GPa, though a soft crystal's error per GPa can be many times that."}, "structure": {"cell": {"a": 7.619, "b": 4.815, "c": 9.007}, "sites": [["Ca", "4c", 0.0194, 0.25, 0.1776], ["Ca", "4c", 0.1537, 0.25, 0.5751], ["Si", "4c", 0.2534, 0.25, 0.8958]], "relaxed_in": "r²SCAN", "starting_structure": "a calculated one from the Materials Project"}, "values": {"gap_slope_with_pressure_meV_per_GPa": -59.3, "gap_slope_with_log_volume_eV": 2.26, "least_direct_gap_slope_with_log_volume_eV": 2.26, "hydrostatic_bulk_modulus_GPa": 38.2}, "ground_state": {"method": "r²SCAN", "program": "dft", "energy_above_hull_meV_per_atom": 0, "band_gap_eV": 0.54, "magnetic_order": "none"}, "notes_on_the_results": {"notes": ["With 2% less and more volume (steps of 0.02 in ln V), and the shape and atoms relaxed, the pressure changes by +0.79 and −0.74 GPa, which is a bulk modulus of 38.2 GPa. Each 1% of volume changes a by 0.49%, b by 0.23% and c by 0.27%.", "The r²SCAN gap changes by −46 meV when squeezed and by +44 meV when stretched, so dE/d ln V is 2.26 eV and dE/dP is −59.3 meV per GPa.", "The gap stays direct, so the least direct gap has nearly the same slope.", "The remaining notes are on the crystal's structure and ground state.", "At its size, the gap in r²SCAN is typically 20 to 40% too narrow, by our tests, and can be under half the real one."]}, "run_times": {"this_property": ["r²SCAN relaxation in a fixed cell, 8 runs (12 atoms, 120 k-points): from 7 s (1 step) to 11 s (3 steps) on 16 vCPUs (AMD EPYC), summing to 70 s.", "r²SCAN single point with band energies, 3 runs (12 atoms, 72 k-points, bands at 39 k-points): 18 to 20 s each on 4 vCPUs (AMD EPYC), summing to 57 s.", "Together these used 22 vCPU-minutes."]}}